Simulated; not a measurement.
{"formula": "C10H6N4O4S2", "space_group": "P2_1/c", "property": "spin–orbit splittings at the band edges", "method": {"name": "r²SCAN with spin–orbit coupling", "program": "dft", "known_error": "In our tests on 11 semiconductors with no atom heavier than tellurium, r²SCAN's split-off energies were typically 5% under the measured ones (in Carrier and Wei, arXiv:cond-mat/0403409), while its gaps are usually too narrow, and its spin splittings have had only one test against measurement (Sakano et al., arXiv:1205.3005)."}, "notes": ["The bands, and so the gap, were made self-consistent with spin–orbit coupling, with no atom moved.", "The crystal has an inversion, which with time reversal keeps every level twofold, so no band's spins are split.", "Coordinates of k are in the reciprocal axes of the conventional cell."], "caution": "The crystal's structure or ground state is in some doubt; see the notes after the results.", "values": {"r²SCAN_gap_without_the_coupling_eV": 1.45, "r²SCAN_gap_with_the_coupling_eV": 1.45, "valence_top_at": "zone-boundary point k = (0.5, 0, 0)", "conduction_bottom_at": "zone-boundary point k = (0.5, 0, 0)", "valence_spin_splitting_meV": 0, "valence_spin_splitting_coefficient_α_eV_Å": 0, "conduction_spin_splitting_meV": 0, "conduction_spin_splitting_coefficient_α_eV_Å": 0}, "structure": {"cell": {"a": 5.117, "b": 6.039, "c": 18.602, "beta": 105.33}, "sites": [["C", "4e", 0.04, 0.1553, 0.3602], ["C", "4e", 0.0476, 0.7372, 0.0794], ["C", "4e", 0.0748, 0.0372, 0.673], ["C", "4e", 0.2738, 0.1366, 0.6453], ["C", "4e", 0.3533, 0.0428, 0.5862], ["H", "4e", 0.0145, 0.1094, 0.7192], ["H", "4e", 0.1937, 0.2418, 0.3408], ["H", "4e", 0.5081, 0.12, 0.5645], ["O", "4e", 0.3075, 0.0712, 0.2261], ["O", "4e", 0.4126, 0.5847, 0.3432], ["N", "4e", 0.2405, 0.6426, 0.0533], ["N", "4e", 0.3977, 0.1606, 0.1783], ["S", "4e", 0.1155, 0.0235, 0.9627]], "relaxed_in": "r²SCAN+rVV10", "starting_structure": "a measured one from the Crystallography Open Database"}, "ground_state": {"method": "r²SCAN+rVV10", "program": "dft", "energy_above_hull_meV_per_atom": 475, "magnetic_order": "none"}, "notes_on_the_results": {"notes": ["Without the coupling, neither edge is a threefold level that lies clear of the other bands, so no split-off energy is given.", "The remaining notes are on the crystal's structure and ground state.", "Its volume ends 7% smaller than in the measured structure from which it began. The calculation leaves out thermal and zero-point expansion.", "In our tests on crystals of molecules, so narrow a gap in r²SCAN+rVV10 was typically 25 to 40% narrower than HSE06's, which may itself be too narrow."]}, "run_times": {"this_property": ["r²SCAN single point, 2 runs (52 atoms): 4 s (18 k-points) and 23 s (72 k-points) on 16 vCPUs.", "r²SCAN single point with band energies, 2 runs (52 atoms, 18 k-points): 6 s (bands at 5 k-points) and 12 s (bands at 36 k-points) on 16 vCPUs.", "r²SCAN+SOC single point with band energies (52 atoms, 18 k-points, with a search for the band edges over many further k-points): 26 s on 16 vCPUs (Intel Xeon).", "Together these used 19 vCPU-minutes."]}}